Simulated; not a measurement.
{"material": "amorphous Ge₁₇Sb₈Se₇₅", "family": "infrared chalcogenide glasses", "design": {"base": "Se", "second": "Ge", "second_percent": 17, "third": "Sb", "third_percent": 8, "fourth": null, "fourth_percent": 0}, "nominal_atomic_percent": {"Ge": 17.0, "Sb": 8.0, "Se": 75.0}, "method": "One cell of this glass, which learned potentials quenched from the melt and DFT then relaxed. One cell's values scatter about the glass's. The melts were cooled under a load, which was chosen to bring six trial glasses near their measured densities. So fast a quench leaves more disorder than a real glass has, and the composition may really crystallise or unmix. VASP then calculated the cells in r²SCAN+rVV10 at one k-point, without spin. A cell counts as relaxed if no force is over 0.15 eV/Å. A learned potential proposes how the ions follow a strain or a field, and directions in which it slides are pinned. That can leave one cell's modulus a fifth too high. The moduli are Voigt's averages, an upper bound. Neighbours are counted within 0.4 Å of the sum of their covalent radii but not across four-membered rings, and their means are over the atoms. The mean bond length averages each kind of bond's median. The formation energy is from the elements' crystals and molecules, whose runs had their own cutoff and k-meshes, with no correction. The electrons' responses are plain r²SCAN's. The spectrum is of independent electrons on a finer mesh, with the empty bands raised by HSE06's shift. Tauc's line is fitted where α is 100,000 to 400,000 per cm. The index is at 1550 nm, from that spectrum alone. The index leaves out the defects' absorption, below the Tauc gap or under 0.25 eV in r²SCAN. A nearly gapless cell's index can be a fifth from the others'.", "check_against_measurements": {"summary": "Against measurements on chalcogenide films and glasses, this method's mean error, and its root-mean-square error in a change, were: density 3% low and 4% (32 cases, and 1 with no value); Young's modulus 14% low and 20% (32 cases); index 7% high and 11% (18 cases); dielectric constant κ 4% high and 24% (8 cases, and 2 with no value); Tauc gap 22% low and 29% (27 cases). Over amorphous materials of all sorts, they were 1% high and 2% for 50 bond lengths, and 1% high and 13% for 53 coordination numbers. Between like materials the Tauc gap did no better than predicting no change. There were too few cases to judge dielectric constant κ. No formation energy or thermal conductivity was compared.", "properties": {"density": {"bar": "met", "least_change_taken_as_resolved": "10%"}, "Young's modulus": {"bar": "missed, with an error in a change of 20%, against a bar of 13% and 44% for predicting no change", "least_change_taken_as_resolved": "22%"}, "refractive index": {"bar": "missed, with an error in a change of 11%, against a bar of 3.5% and 22% for predicting no change", "least_change_taken_as_resolved": "13%"}, "mean bond length": {"bar": "missed, with an error in a change of 2.7% among films, against a bar of 2% and 22% for predicting no change", "least_change_taken_as_resolved": "4%"}, "mean coordination number": {"bar": "missed, with an error in a change of 13% (15% among films), against a bar of 10% and 69% for predicting no change", "least_change_taken_as_resolved": "17%"}}, "failed": {"Tauc gap, between like materials": "an error in a change of 29%, against a bar of 9% and 24% for predicting no change"}}, "atoms_in_the_cell": {"Ge": 17, "Sb": 8, "Se": 75}, "density_g_per_cm3": 4.474, "youngs_modulus_gpa": 15.977, "mean_coordination": 2.42, "mean_bond_length_angstrom": 2.422, "formation_energy_ev_per_atom": -0.13, "static_dielectric_constant": 10.976, "refractive_index": 2.662, "tauc_gap_ev": 1.631, "bulk_modulus_gpa": 13.795, "shear_modulus_gpa": 6.112, "electronic_dielectric_constant": 6.91, "hse06_gap_between_levels_at_gamma_ev": 1.568, "failures": [], "structure_from_the_learned_potential": {"cubic_cell_side_angstrom": 14.505, "positions_angstrom": {"Ge": [[1.713, 14.363, 7.809], [13.828, 11.429, 14.12], [11.081, 5.205, 12.642], [11.488, 9.917, 0.857], [14.296, 12.912, 4.875], [4.027, 7.187, 13.493], [1.906, 12.966, 13.452], [7.675, 11.498, 3.287], [8.866, 2.016, 7.767], [2.365, 2.242, 9.667], [10.167, 11.061, 9.724], [4.179, 6.624, 6.643], [6.807, 13.566, 6.173], [3.756, 10.224, 11.83], [5.444, 3.945, 13.096], [3.01, 9.19, 8.691], [13.869, 3.809, 11.114]], "Sb": [[0.422, 9.467, 6.143], [0.035, 8.196, 2.105], [8.091, 6.425, 13.383], [11.568, 1.216, 9.54], [11.493, 7.525, 9.295], [11.694, 6.887, 5.709], [7.379, 8.059, 4.687], [14.118, 3.943, 4.716]], "Se": [[4.733, 2.177, 9.787], [9.286, 5.704, 11.177], [6.755, 4.579, 8.518], [11.557, 4.319, 5.919], [7.556, 4.011, 14.151], [7.314, 0.507, 14.244], [10.409, 12.87, 11.259], [3.824, 8.977, 6.435], [12.415, 10.372, 6.206], [5.934, 8.739, 2.597], [1.462, 10.858, 9.14], [9.018, 6.515, 3.389], [0.57, 7.37, 4.487], [4.85, 3.538, 4.713], [14.088, 13.592, 7.157], [9.332, 0.314, 1.007], [6.757, 1.284, 6.974], [3.716, 4.002, 0.23], [13.22, 5.947, 11.953], [11.112, 2.778, 12.871], [5.146, 5.914, 11.759], [8.356, 9.698, 10.531], [2.225, 2.151, 7.289], [9.108, 9.96, 4.367], [9.112, 1.886, 10.128], [1.339, 11.222, 4.379], [1.577, 3.701, 2.782], [6.135, 6.746, 8.032], [1.571, 9.208, 11.574], [9.755, 7.666, 7.36], [4.424, 6.089, 1.049], [14.092, 5.762, 1.213], [8.826, 4.334, 7.222], [9.162, 9.503, 0.496], [12.607, 4.966, 2.853], [2.119, 7.092, 9.477], [4.932, 9.356, 13.711], [12.094, 8.699, 2.769], [1.721, 4.03, 11.063], [7.413, 11.335, 11.991], [7.259, 11.661, 7.548], [3.854, 0.224, 1.518], [5.213, 1.812, 12.027], [2.266, 5.65, 7.581], [13.004, 1.58, 4.296], [1.7, 7.413, 13.29], [8.284, 11.615, 0.946], [12.051, 12.228, 0.957], [13.41, 2.346, 12.936], [10.822, 0.926, 7.048], [9.619, 11.68, 7.478], [4.359, 5.785, 4.405], [3.758, 12.567, 12.034], [4.994, 9.682, 9.903], [0.161, 0.204, 3.37], [1.292, 0.2, 10.141], [4.526, 13.507, 5.458], [2.85, 2.283, 4.07], [12.145, 11.978, 4.517], [13.478, 7.125, 7.665], [2.266, 0.654, 14.299], [10.443, 6.314, 0.114], [5.388, 10.831, 3.532], [12.26, 10.037, 9.69], [12.918, 9.316, 13.547], [9.025, 2.797, 3.793], [7.633, 4.561, 3.35], [10.029, 2.408, 1.672], [12.776, 3.511, 9.05], [5.69, 13.56, 0.681], [8.064, 13.672, 4.156], [3.398, 12.685, 7.408], [14.301, 12.888, 12.332], [1.488, 11.335, 0.612], [8.117, 13.321, 10.976]]}}, "structure_relaxed_by_dft": {"cubic_cell_side_angstrom": 14.451, "positions_angstrom": {"Ge": [[1.805, 14.194, 7.746], [13.615, 11.239, 14.116], [11.051, 5.061, 12.337], [11.281, 9.675, 0.92], [14.324, 12.657, 4.809], [4.006, 6.906, 13.5], [1.755, 12.784, 13.536], [7.643, 11.379, 3.479], [9.168, 2.144, 7.331], [2.521, 2.183, 9.494], [10.181, 11.556, 9.912], [4.417, 6.832, 6.727], [6.927, 13.915, 6.052], [3.734, 10.045, 12.06], [5.531, 3.779, 12.897], [3.078, 9.273, 8.749], [13.852, 3.567, 10.847]], "Sb": [[0.465, 9.316, 6.468], [14.276, 7.951, 2.485], [8.108, 6.457, 13.148], [11.71, 0.816, 8.913], [11.292, 8.117, 9.831], [11.52, 7.731, 6.14], [7.537, 7.649, 4.625], [13.879, 3.209, 4.191]], "Se": [[4.897, 2.252, 9.503], [9.236, 5.653, 10.913], [6.928, 4.641, 7.874], [10.413, 5.246, 5.581], [7.651, 4.022, 13.902], [6.689, 1.304, 0.575], [10.218, 13.181, 11.672], [3.946, 9.126, 6.526], [12.485, 10.554, 6.549], [5.728, 8.664, 2.998], [1.499, 10.98, 8.809], [8.322, 6.257, 2.53], [14.371, 7.028, 4.88], [4.086, 3.752, 5.555], [14.096, 13.57, 7.032], [8.923, 0.392, 0.616], [7.101, 1.854, 6.259], [3.79, 3.615, 0.066], [13.198, 5.734, 11.632], [10.973, 2.658, 12.464], [5.053, 5.77, 11.64], [8.385, 10.009, 10.379], [2.147, 2.026, 7.136], [8.986, 9.845, 4.661], [9.242, 1.468, 9.553], [1.376, 10.86, 4.56], [1.499, 3.948, 2.776], [6.272, 6.827, 8.288], [1.544, 9.043, 11.801], [9.569, 8.329, 7.935], [4.323, 5.682, 1.052], [13.824, 5.668, 1.216], [9.41, 4.657, 7.584], [8.939, 9.242, 0.736], [12.273, 4.639, 2.642], [2.215, 7.156, 9.456], [4.913, 9.059, 13.874], [11.77, 8.415, 2.835], [1.746, 3.929, 10.876], [7.559, 11.081, 12.362], [7.316, 12.482, 7.908], [3.661, 14.079, 1.651], [5.46, 1.705, 11.717], [2.556, 5.687, 7.583], [13.177, 1.089, 2.798], [1.662, 7.242, 13.348], [8.11, 11.399, 1.107], [11.777, 12.012, 0.978], [13.249, 2.112, 12.625], [11.136, 1.282, 6.386], [9.697, 12.363, 7.702], [4.8, 5.863, 4.598], [3.691, 12.383, 12.237], [4.992, 9.737, 10.079], [0.586, 14.155, 3.133], [1.541, 0.117, 10.098], [4.661, 13.772, 5.34], [3.242, 2.638, 3.69], [12.177, 11.714, 4.507], [13.056, 7.119, 8.151], [2.209, 0.494, 14.443], [10.492, 6.27, 14.289], [5.349, 10.853, 3.821], [12.32, 10.62, 9.843], [12.782, 9.076, 13.604], [9.55, 2.777, 3.497], [7.64, 4.14, 3.3], [10.145, 2.256, 1.282], [12.841, 3.18, 8.754], [5.654, 13.611, 0.564], [8.257, 13.58, 4.118], [3.512, 12.636, 7.155], [14.142, 12.706, 12.337], [1.3, 11.157, 0.737], [7.852, 13.301, 11.775]]}}, "run_times": ["melt and quench on a learned NEP in LAMMPS, and an anneal on PET-MAD-S 1.6, 6 runs (100 atoms): 1,163 to 1,284 s each on 4 vCPUs (AMD EPYC).", "r²SCAN+rVV10 relaxation in VASP, 6 runs (100 atoms): 815 to 2,652 s each on 16 vCPUs (AMD EPYC, Intel Xeon).", "r²SCAN response to a field in VASP, 2 runs (100 atoms): 1,518 to 2,499 s each on 16 vCPUs (AMD EPYC).", "r²SCAN+rVV10 force constants in VASP, 2 runs (100 atoms): 665 to 1,122 s each on 16 vCPUs (AMD EPYC).", "r²SCAN+rVV10 elastic constants in VASP, 6 runs (100 atoms): 716 to 1,911 s each on 16 vCPUs (AMD EPYC, Intel Xeon).", "HSE06 levels in VASP, 4 runs (100 atoms): 217 to 2,929 s each on 16 vCPUs (AMD EPYC, Intel Xeon).", "r²SCAN optical spectrum in VASP, 4 runs (100 atoms): 513 to 857 s each on 16 vCPUs (AMD EPYC).", "r²SCAN response to a field in VASP, with no result, 2 runs: 154 to 469 s each on 16 vCPUs (AMD EPYC, Intel Xeon)."]}